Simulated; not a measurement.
{"formula": "NbV6Mo5", "space_group": "Cmmm", "property": "optical response and colour of a metal", "method": {"name": "r²SCAN", "program": "dft", "known_error": "In our tests on 21 metals, its reflectance near 633 nm missed the measured one by 4 percentage points in the median, but by 19 to 28 in copper, TiN and AuAl₂, and in an earlier test by 38 in VN."}, "notes": ["The spectrum is that of independent particles, without local fields or spin–orbit coupling. The free electrons' damping isn't calculated, but taken as 0.1 eV. The transitions between bands are smeared by 0.1 eV, and their lifetimes, which would smooth peaks and dips, are left out.", "A reflectance is a flat surface's at normal incidence, and the colour is that of its mirror reflection in daylight. They and ε are means over polarisations. The film is free-standing and has that mean ε, and the sunlight is AM1.5G. The sphere is far smaller than the wavelength, and a value for a range is a mean over photon energy. The dip is the lowest clear local minimum from 390 to 750 nm, and its place is only rough.", "The lowest plasmon is taken as the first energy at which ε₁ rises through zero with an ε₂ under 2, or under 5 if that zero is sharp. The strongest peak of energy loss can lie far higher. Over 8 eV ε₁ often grazes zero, so the plasmon can be many eV wide, and another zero could have counted. Its energy hasn't been tested against measurement."], "structure": {"cell": {"a": 4.347, "b": 13.021, "c": 6.144}, "sites": [["Nb", "2a", 0, 0, 0], ["V", "4l", 0, 0.5, 0.2541], ["V", "8n", 0, 0.1691, 0.2529], ["Mo", "2d", 0, 0, 0.5], ["Mo", "4i", 0, 0.3333, 0], ["Mo", "4j", 0, 0.3331, 0.5]], "relaxed_in": "r²SCAN", "starting_structure": "a calculated one from the Alexandria database"}, "values": {"unscreened_plasma_energy_of_free_electrons_eV": 6.71, "least_unscreened_plasma_energy_over_polarisations_eV": 6.17, "polarisation_of_plasmon_and_onset": "along c", "lowest_plasmon_eV": 11.19, "interband_onset_eV": null, "reflectance_percent": {"450 nm": 57, "550 nm": 61, "633 nm": 60, "650 nm": 60}, "permittivity_at_633_nm": {"ε1": -0.53, "ε2": 29}, "dip_in_reflectance": {"wavelength_nm": 420, "reflectance_percent": 55}, "interband_ε2": {"0.5 eV": 68, "0.75 eV": 36, "1 eV": 29, "1.25 eV": 26, "1.5 eV": 28, "2 eV": 28, "3 eV": 23, "5 eV": 15}, "plasmonic_quality_−ε1/ε2_at_633_nm": 0.02, "colour_CIELAB": {"L*": 82, "a*": -2, "b*": 3, "C*": 4}, "sunlight_absorbed_by_an_opaque_piece_percent": 33, "daylight_through_a_10_nm_film_percent": 14, "width_of_hyperbolic_range_eV": 0.0, "absorption_of_a_small_sphere_in_water_um2_per_um3": {"400 to 700 nm": 10, "700 to 1350 nm": 4.2}, "mean_interband_ε2_from_800_to_2500_nm": 33}, "ground_state": {"method": "r²SCAN", "program": "dft", "energy_above_hull_meV_per_atom": 28, "magnetic_order": "none"}, "notes_on_the_results": {"notes": ["The free electrons' plasma energy is 6.71 eV (6.7 along a, 6.2 along b and 7.2 along c). The plasmon is given for light polarised along c, where the crystal conducts best. That polarisation's ε₁ first rises through zero at 2.88 eV, but with an ε₂ of 22 that is too damped to count as a plasmon. The lowest zero that is sharp, or has little loss, is the plasmon at 11.19 eV.", "Up to 8 eV, the mean ε₂ of the transitions between bands has a local peak of 4.8 at 7.4 eV. For light polarised along c, the ε₂ of the transitions between bands is already over 1 at 0.3 eV, the lowest energy that is looked at, so no onset is given. A clear window, in which it stays under 1 just above the plasmon, is looked for only where the plasmon lies under 5 eV.", "The absorption of a small sphere of it in water has no strong, clear peak between 0.5 and 5 eV, but rises to 24 μm² per μm³ by 5 eV. The sphere's plasmon needs ε₁ near −3.5 and a small ε₂.", "From 2.01 eV to 2.13 eV, ε₁ is negative for one polarisation and positive for another. But to count as hyperbolic it has to be larger in size than ε₂ in both, and no such range is 0.05 eV wide. Within that stretch it comes nearest at 2.08 eV, where ε is −0.30 + 29i along a, 0.20 + 30i along b and −0.04 + 29i along c."]}, "run_times": {"this_property": ["r²SCAN single point with independent-particle optics (12 atoms, 360 k-points, 180-point k-mesh for the optics, 198 bands, k·p interpolation between the k-points): 3.2 min on 4 vCPUs (AMD EPYC)."]}}